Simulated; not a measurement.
{"formula": "Y2PdIn3", "space_group": "Pmm2", "property": "plasma frequency and Fermi velocity", "method": {"name": "r²SCAN", "program": "The DFT code and BoltzTraP2 26.3.1", "known_error": "In our tests on 28 metals, its plasma frequencies missed the measured ones by 13% in the median and were mostly too high, most of all in the magnets Fe and FeSn, at 1.7 and 2.6 times the measured."}, "notes": ["BoltzTraP2 interpolated the bands from 602 irreducible k-points. The sums over the Fermi surface are at 300 K, without spin–orbit coupling. The plasma frequency is Drude's, unscreened. All electrons are taken to have one mean free path λ, which isn't calculated. Correlations that make electrons heavier are left out.", "These are the figures of the magnetic order that is given, and can change much with that order."], "caution": "The crystal's structure or ground state is in some doubt; see the notes after the results.", "structure": {"cell": {"a": 3.612, "b": 4.789, "c": 8.3}, "sites": [["Y", "1a", 0, 0, 0], ["Y", "1b", 0, 0.5, 0.4598], ["Pd", "1c", 0.5, 0, 0.3041], ["In", "1c", 0.5, 0, 0.6283], ["In", "1d", 0.5, 0.5, 0.151], ["In", "1d", 0.5, 0.5, 0.8102]], "relaxed_in": "r²SCAN", "starting_structure": "a calculated one from the Alexandria database"}, "values": {"plasma_frequency_eV": 4.1, "rms_fermi_velocity_1e5_m_per_s": 5.35, "resistivity_times_mean_free_path_1e-16_ohm_m2": 17.3, "lowest_plasma_frequency_eV": 2.98, "highest_plasma_frequency_eV": 5.3, "resistivity_times_mean_free_path_along_best_axis_1e-16_ohm_m2": 11.2, "resistivity_times_mean_free_path_along_worst_axis_1e-16_ohm_m2": 28.7, "spin_polarisation_of_current_percent": -3}, "ground_state": {"method": "r²SCAN", "program": "dft", "energy_above_hull_meV_per_atom": 80, "magnetic_order": "ferromagnetic", "kind_of_order_is_decided_in_this_method": false}, "notes_on_the_results": {"notes": ["The plasma frequency is 5.30 eV along a, 3.65 along b and 2.98 along c, with a root mean square of 4.10.", "The resistivity times λ is 11.2 × 10⁻¹⁶ Ω m² along a, 20.2 along b and 28.7 along c, with a harmonic mean of 17.3.", "The mean plasma frequency is 2.85 eV for the majority spin and 2.94 eV for the minority spin, which add in squares. In these sums the two spins have 0.31 and 0.23 states per eV and atom, with root-mean-square velocities of 4.93 and 5.87 × 10⁵ m/s. With one relaxation time, the current's spin polarisation is 3%, in favour of the minority spin.", "The remaining notes are on the crystal's structure and ground state.", "The magnetic order is undecided, since the lowest states are too close to rank with confidence. DFT often gives a metal weak moments that the real one lacks, so this one's may not be real."]}, "run_times": {"this_property": ["r²SCAN single point with band energies, 5 runs (6 atoms, 630 k-points, spin-polarised): from 16 s (bands at 258 k-points) to 35 s (bands at 320 k-points) on 16 vCPUs, summing to 2.0 min.", "BoltzTraP2, band interpolation and Boltzmann transport, 3 runs (6 atoms, 10 bands): from 12 s (100 irreducible k-points) to 15 s (602 irreducible k-points) on 4 vCPUs (AMD EPYC), summing to 40 s.", "Together these used 35 vCPU-minutes."]}}